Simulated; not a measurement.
{"material": "Na(110) on HfO₂(−111) (baddeleyite structure)", "family": "metal films on oxides and halides", "design": {"metal": "Na(110)", "substrate": "HfO2(-111)"}, "interface": "Na(110) on HfO₂(−111) (baddeleyite structure)", "metal_structure": "bcc", "model": "A clean film on a clean face, at 0 K. It is strained to a common cell with at least six of its atoms to a layer, and never to a smaller one or a multiple of that, even where the two lattices match, so it usually meets the face at many different sites. The work of adhesion is the work to part them, or twice the metal's surface energy if that is less. The contact angle follows from it by the Young–Dupré equation.", "method": "r²SCAN+rVV10 with PAW at 450 eV, in the DFT code. The learned potential PET-MAD searched for the face's reconstruction and the film's placing, and DFT relaxed the lowest that it found, with the ceramic's lower half held and the film's outer layers rigid. There is no dipole correction. Each material's crystal and surface energy, and an insulator's band edges, were calculated once beforehand, and aren't among this design's timed runs.", "check_against_measurements": {"summary": "The work of adhesion was compared with published wetting, mostly read at second hand (Harding 1970, Ogino 1973, Li 1992, Gladkikh 2015, and others). Nearly all is of liquid drops, whose works were divided by 0.78, the median ratio of the liquids' measured tensions to the calculated surface energies. On 46 pairs, changes were 0.73 J/m² off, against 0.84 for predicting none, but changes of substrate alone were no better than predicting none, and Fe, Co and Ni on silica came out about 1 J/m² too low. So the least change is supported only for a change of metal. A single contact angle, fitted to all pairs, does better, at 0.60. Pairs that reacted in the laboratory were left out, though some are allowed here, such as Ti on MgO. The angle was not scored, and the height and the barrier are unchecked. Three pairs that were found later, on Y₂O₃ and BaTiO₃, were missed by 0.4 to 0.6 J/m², and leave those figures nearly as they are. Only 16 of the listed crystals were compared, so the rest are unchecked, as are films of Sb, Bi and compounds.", "properties": {"work of adhesion": {"bar": "missed, with an error in a change of 0.73 J/m² where at most 0.45 was allowed, and 73% of signs right where 80% were needed", "least_change_taken_as_resolved": "0.8 J/m²"}}, "failed": {"a work of adhesion's change between two substrates": "an error in a change of 0.68 J/m², against a bar of 0.45 and 0.60 for predicting no change"}}, "warnings": ["A barrier below about 1 eV may be no barrier at all, since r²SCAN's Fermi level stops near its own conduction edge, which lies up to 0.8 eV below HSE06's."], "caution": "Some of these results are doubtful; see the notes after them.", "work_of_adhesion_J_per_m2": 0.53, "work_to_part_J_per_m2": 0.56, "work_to_part_before_sides_relax_J_per_m2": 0.8, "work_to_part_by_PET_MAD_J_per_m2": 0.53, "given_back_as_sides_relax_J_per_m2": {"film": 0.1, "ceramic": 0.14}, "contact_angle_degrees": 0, "metal_surface_energy_J_per_m2": 0.26, "ceramic_surface_energy_mean_of_both_faces_J_per_m2": 1.49, "first_layer_above_highest_ceramic_atom_angstrom": 1.69, "first_layer_to_nearest_ceramic_atom": {"Na–O": {"least_angstrom": 2.28, "mean_angstrom": 2.39, "film_atoms": 7, "film_atoms_near_the_least": 6, "near_means_within_angstrom": 0.35}, "Na–Hf": {"least_angstrom": 3.3, "mean_angstrom": 3.46, "film_atoms": 7, "film_atoms_near_the_least": 7, "near_means_within_angstrom": 0.35}}, "in_the_top_angstrom_of_a_cell_of_the_bare_face": "4 O and 1 Hf", "area_angstrom2": 87.3, "film_principal_strains": [0.041, -0.0437], "angle_as_laid_between_film_shortest_in_plane_bond_and_face_shortest_repeat_degrees": 15.4, "k_mesh": [4, 2, 1], "electron_barrier_with_HSE06_edges_eV": 0.77, "ceramic_HSE06_gap_on_its_mesh_eV": 5.71, "barrier_range_over_the_middle_atoms_eV": 0.98, "barrier_definition": "The bulk's HSE06 conduction edge, lined up on the electrostatic potential at the slab's middle atoms, less the slab's r²SCAN+rVV10 Fermi level. The range is the span of those atoms' line-ups. That span is between single sites of a thin, relaxed slab, and isn't the mean's error. In 173 test designs the innermost atoms alone moved the mean by at most about 0.25 eV.", "bulk_HSE06_and_r2SCAN_edges_seconds_on_16_CPUs": 60, "crystals": ["HfO₂ is indexed in P21/c, with a = 5.092 Å, b = 5.184 Å, c = 5.259 Å, β = 99.3°, as DFT relaxed it."], "structure_relaxed_by_PET_MAD": {"cell_angstrom": [[3.222, 6.513, 0.0], [-10.182, 6.513, 0.0], [0.0, 0.0, 30.55]], "elements": ["O", "O", "O", "O", "O", "O", "Hf", "Hf", "O", "O", "Hf", "Hf", "Hf", "Hf", "O", "O", "Hf", "Hf", "O", "O", "O", "O", "O", "O", "O", "O", "O", "O", "O", "O", "Hf", "Hf", "O", "O", "Hf", "Hf", "Hf", "Hf", "O", "O", "Hf", "Hf", "O", "O", "O", "O", "O", "O", "O", "O", "O", "O", "O", "O", "Hf", "Hf", "O", "O", "Hf", "Hf", "Hf", "Hf", "O", "O", "Hf", "Hf", "O", "O", "O", "O", "O", "O", "Na", "Na", "Na", "Na", "Na", "Na", "Na", "Na", "Na", "Na", "Na", "Na", "Na", "Na", "Na", "Na", "Na", "Na", "Na", "Na", "Na", "Na", "Na", "Na", "Na", "Na", "Na", "Na"], "positions_angstrom": [[-1.777, 8.103, 5.5], [-8.479, 8.103, 5.5], [-2.051, 2.442, 5.941], [-5.531, 8.955, 5.941], [-3.516, 5.781, 6.031], [-6.996, 12.294, 6.031], [-0.054, 1.502, 6.378], [-3.534, 8.015, 6.378], [0.093, 3.618, 6.38], [-3.387, 10.131, 6.38], [-1.897, 4.388, 6.647], [-5.377, 10.902, 6.647], [1.404, 5.097, 6.925], [-5.298, 5.097, 6.925], [-0.534, 5.974, 6.684], [-7.236, 5.974, 6.684], [-0.424, 8.026, 6.936], [-7.126, 8.026, 6.936], [-3.848, 3.661, 7.434], [-7.328, 10.174, 7.434], [1.572, 7.061, 7.64], [-5.13, 7.061, 7.64], [-2.363, 7.959, 7.983], [-9.065, 7.959, 7.983], [-1.662, 4.091, 8.615], [-5.142, 10.605, 8.615], [1.119, 4.788, 8.985], [-5.583, 4.788, 8.985], [-0.148, 8.24, 9.221], [-6.85, 8.24, 9.221], [-3.614, 3.913, 9.527], [-7.094, 10.426, 9.527], [-3.41, 5.942, 9.63], [-6.89, 12.456, 9.63], [1.348, 6.828, 9.787], [-5.354, 6.828, 9.787], [-2.122, 7.497, 9.957], [-8.824, 7.497, 9.957], [-0.572, 1.885, 10.151], [-4.052, 8.4, 10.143], [-0.391, 3.919, 10.198], [-3.874, 10.428, 10.212], [-0.596, 6.088, 10.581], [-7.295, 6.082, 10.575], [-1.874, 9.534, 10.814], [-8.575, 9.534, 10.8], [-2.324, 3.733, 11.147], [-5.82, 10.247, 11.174], [1.576, 6.468, 11.836], [-5.132, 6.506, 11.85], [-2.304, 7.258, 12.186], [-9.002, 7.255, 12.156], [-0.122, 4.19, 12.348], [-3.618, 10.702, 12.373], [-0.36, 6.33, 12.774], [-7.051, 6.329, 12.768], [-0.225, 8.362, 13.26], [-6.956, 8.364, 13.269], [-2.169, 9.252, 12.872], [1.306, 2.733, 12.826], [-2.073, 3.439, 13.08], [-5.568, 9.963, 13.125], [-4.072, 4.25, 13.363], [-7.585, 10.75, 13.434], [2.798, 6.345, 13.38], [-3.896, 6.322, 13.405], [-0.487, 2.034, 13.734], [-3.979, 8.569, 13.785], [-1.878, 5.35, 13.874], [-5.409, 11.914, 13.887], [1.012, 6.203, 14.359], [-5.715, 6.204, 14.357], [-1.81, 11.352, 16.139], [-3.435, 8.426, 16.21], [1.541, 11.726, 16.201], [-5.173, 11.758, 16.216], [-6.551, 7.959, 15.695], [-9.71, 14.476, 15.695], [-5.396, 17.576, 15.904], [-0.168, 12.956, 19.189], [-0.095, 9.286, 19.03], [0.063, 5.6, 19.216], [-3.507, 13.813, 19.184], [-3.495, 10.182, 19.25], [-6.824, 14.814, 18.293], [-6.858, 10.937, 19.131], [-1.849, 11.608, 22.073], [-1.775, 7.886, 22.073], [1.521, 10.678, 22.073], [-5.218, 12.539, 22.073], [-5.145, 8.817, 22.073], [-8.588, 13.469, 22.073], [-5.292, 16.261, 22.073], [-0.201, 13.004, 25.05], [-0.127, 9.282, 25.05], [-0.054, 5.56, 25.05], [-3.57, 13.934, 25.05], [-3.497, 10.213, 25.05], [-6.94, 14.865, 25.05], [-6.866, 11.143, 25.05]]}, "structure_relaxed_by_DFT": {"cell_angstrom": [[3.222, 6.513, 0.0], [-10.182, 6.513, 0.0], [0.0, 0.0, 30.55]], "elements": ["O", "O", "O", "O", "O", "O", "Hf", "Hf", "O", "O", "Hf", "Hf", "Hf", "Hf", "O", "O", "Hf", "Hf", "O", "O", "O", "O", "O", "O", "O", "O", "O", "O", "O", "O", "Hf", "Hf", "O", "O", "Hf", "Hf", "Hf", "Hf", "O", "O", "Hf", "Hf", "O", "O", "O", "O", "O", "O", "O", "O", "O", "O", "O", "O", "Hf", "Hf", "O", "O", "Hf", "Hf", "Hf", "Hf", "O", "O", "Hf", "Hf", "O", "O", "O", "O", "O", "O", "Na", "Na", "Na", "Na", "Na", "Na", "Na", "Na", "Na", "Na", "Na", "Na", "Na", "Na", "Na", "Na", "Na", "Na", "Na", "Na", "Na", "Na", "Na", "Na", "Na", "Na", "Na", "Na"], "positions_angstrom": [[-1.777, 8.103, 5.5], [-8.479, 8.103, 5.5], [-2.051, 2.442, 5.941], [-5.531, 8.955, 5.941], [-3.516, 5.781, 6.031], [-6.996, 12.294, 6.031], [-0.054, 1.502, 6.378], [-3.534, 8.015, 6.378], [0.093, 3.618, 6.38], [-3.387, 10.131, 6.38], [-1.897, 4.388, 6.647], [-5.377, 10.902, 6.647], [1.404, 5.097, 6.925], [-5.298, 5.097, 6.925], [-0.534, 5.974, 6.684], [-7.236, 5.974, 6.684], [-0.424, 8.026, 6.936], [-7.126, 8.026, 6.936], [-3.848, 3.661, 7.434], [-7.328, 10.174, 7.434], [1.572, 7.061, 7.64], [-5.13, 7.061, 7.64], [-2.363, 7.959, 7.983], [-9.065, 7.959, 7.983], [-1.662, 4.091, 8.615], [-5.142, 10.605, 8.615], [1.119, 4.788, 8.985], [-5.583, 4.788, 8.985], [-0.148, 8.24, 9.221], [-6.85, 8.24, 9.221], [-3.614, 3.913, 9.527], [-7.094, 10.426, 9.527], [-3.41, 5.942, 9.63], [-6.89, 12.456, 9.63], [1.348, 6.828, 9.787], [-5.354, 6.828, 9.787], [-2.122, 7.497, 9.957], [-8.824, 7.497, 9.957], [-0.585, 1.886, 10.107], [-4.065, 8.399, 10.091], [-0.387, 3.913, 10.222], [-3.865, 10.417, 10.24], [-0.608, 6.086, 10.536], [-7.314, 6.078, 10.526], [-1.89, 9.524, 10.766], [-8.587, 9.528, 10.776], [-2.32, 3.755, 11.104], [-5.82, 10.256, 11.132], [1.582, 6.372, 11.772], [-5.139, 6.447, 11.784], [-2.351, 7.247, 12.137], [-9.038, 7.25, 12.111], [-0.137, 4.158, 12.323], [-3.62, 10.672, 12.343], [-0.369, 6.306, 12.756], [-7.053, 6.304, 12.748], [-0.211, 8.345, 12.993], [-6.956, 8.348, 13.114], [-2.19, 9.212, 12.919], [1.28, 2.702, 12.86], [-2.104, 3.414, 13.059], [-5.594, 9.942, 13.108], [-4.094, 4.24, 13.291], [-7.609, 10.741, 13.383], [2.787, 6.333, 13.359], [-3.893, 6.311, 13.379], [-0.592, 1.995, 13.602], [-4.104, 8.532, 13.636], [-1.91, 5.345, 13.802], [-5.422, 11.912, 13.811], [0.964, 6.202, 14.295], [-5.748, 6.187, 14.297], [-1.826, 11.339, 16.093], [-3.362, 8.402, 16.178], [1.521, 11.782, 16.138], [-5.197, 11.798, 16.166], [-6.528, 7.935, 15.66], [-9.654, 14.409, 15.762], [-5.384, 17.542, 15.882], [-0.216, 12.964, 19.103], [-0.077, 9.307, 18.918], [0.006, 5.561, 19.163], [-3.571, 13.883, 19.09], [-3.51, 10.243, 19.169], [-6.841, 14.787, 18.033], [-6.874, 11.05, 19.056], [-1.845, 11.598, 22.03], [-1.771, 7.876, 22.03], [1.525, 10.667, 22.03], [-5.214, 12.528, 22.03], [-5.141, 8.806, 22.03], [-8.584, 13.459, 22.03], [-5.288, 16.25, 22.03], [-0.197, 12.993, 25.007], [-0.123, 9.272, 25.007], [-0.05, 5.55, 25.007], [-3.566, 13.924, 25.007], [-3.493, 10.202, 25.007], [-6.936, 14.854, 25.007], [-6.862, 11.132, 25.007]]}, "work_of_adhesion_is_capped": "The calculated work to part is larger than the metal's own work of cohesion, so the work of adhesion is the latter. The work to part is the interface's, and a margin of under about 0.1 J/m² doesn't settle which would break first.", "notes_on_the_results": {"warnings": ["The first layer's atoms have moved sideways against one another by 1.1 Å in rms, so that layer has turned or rearranged under the rest of the film, and the results are for that structure. In PET-MAD this placing takes 0.53 J/m² to part, against a median of 0.51 for all 16."]}, "run_times": ["search of a film's placings with PET-MAD (100 atoms): 127 s on 16 vCPUs (AMD EPYC).", "r²SCAN+rVV10 relaxation of a slab, 5 runs (28 to 100 atoms): 16 to 522 s each on 16 vCPUs (AMD EPYC).", "r²SCAN+rVV10 levels of a slab (100 atoms): 187 s on 16 vCPUs (AMD EPYC)."]}